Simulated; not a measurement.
{"formula": "C20H24As2Cl2O4S4", "space_group": "P-1", "property": "refractive index and optical absorption", "method": {"name": "r²SCAN+rVV10 by independent particles, moved to HSE06's gap, without excitons, local fields, phonons or spin–orbit coupling", "program": "dft", "known_error": "In our tests on three crystals of molecules or rare-gas atoms the refractive index was 6 to 9% too high, partly because their relaxed cells are denser than the measured ones."}, "notes": ["Local fields, which are strong in a molecule or a molecular ion, would lower the index most along its bonds, and can halve the birefringence, though they hardly changed a carbonate's.", "The onsets rest on HSE06's gap, which is too narrow in such crystals, and leave out excitons, which lower a real edge and so take back much of that error, or reverse it. In our two tests, that gap lay 0.3 and 0.4 eV above the measured edge of absorption.", "Coordinates of k are in the reciprocal axes of the conventional cell.", "The remaining notes are on the crystal's structure and ground state.", "In a crystal of molecules, the gap in r²SCAN+rVV10 was typically 35 to 45% narrower than by G₀W₀ in our tests."], "values": {"refractive_index_at_long_wavelengths": 1.9, "electronic_permittivity": 3.62, "refractive_index_at_589_nm": 1.97, "refractive_index_at_589_nm_by_polarisation": {"at 14° from c": 1.89, "at 32° from b": 1.93, "at 44° from a": 2.08}, "birefringence_at_long_wavelengths": 0.163, "birefringence_at_589_nm": 0.189, "abbe_number": 17, "onset_of_direct_absorption_at_1_per_μm_eV": 3.31, "onset_above_band_gap_eV": 0.05, "onset_of_direct_absorption_at_10_per_μm_eV": 3.89, "direct_absorption_at_589_nm_per_μm": 0, "efficiency_of_an_ideal_solar_cell_0.5_μm_thick_by_direct_absorption_percent": 2.0}, "structure": {"cell": {"a": 8.255, "b": 9.249, "c": 9.591, "alpha": 117.61, "beta": 100.76, "gamma": 98.19}, "sites": [["C", "2i", 0.0156, 0.1775, 0.2722], ["C", "2i", 0.0516, 0.1258, 0.8979], ["C", "2i", 0.1045, 0.9761, 0.8383], ["C", "2i", 0.1193, 0.8808, 0.1605], ["C", "2i", 0.1862, 0.1845, 0.3282], ["C", "2i", 0.1736, 0.2904, 0.0265], ["C", "2i", 0.2381, 0.0344, 0.274], ["C", "2i", 0.3133, 0.3512, 0.4391], ["C", "2i", 0.3224, 0.8346, 0.8354], ["C", "2i", 0.4633, 0.9036, 0.2908], ["H", "2i", 0.0207, 0.7048, 0.6846], ["H", "2i", 0.1096, 0.3703, 0.1098], ["H", "2i", 0.1573, 0.7634, 0.1136], ["H", "2i", 0.2661, 0.4508, 0.4282], ["H", "2i", 0.2561, 0.7504, 0.8697], ["H", "2i", 0.2806, 0.2718, 0.0962], ["H", "2i", 0.2953, 0.7703, 0.7017], ["H", "2i", 0.3942, 0.8215, 0.3255], ["H", "2i", 0.4346, 0.3481, 0.4095], ["H", "2i", 0.4506, 0.8342, 0.1592], ["H", "2i", 0.4594, 0.8684, 0.8917], ["H", "2i", 0.4021, 0.0527, 0.6402], ["As", "2i", 0.1583, 0.2617, 0.6803], ["O", "2i", 0.2727, 0.9893, 0.8956], ["O", "2i", 0.4062, 0.0531, 0.3359], ["S", "2i", 0.2732, 0.4203, 0.9496], ["S", "2i", 0.3741, 0.4191, 0.6605], ["Cl", "2i", 0.0691, 0.6299, 0.3617]], "relaxed_in": "r²SCAN+rVV10", "starting_structure": "a measured one from the Crystallography Open Database"}, "ground_state": {"method": "r²SCAN+rVV10", "program": "dft", "energy_above_hull_meV_per_atom": 181, "magnetic_order": "none"}, "notes_on_the_results": {"notes": ["Every transition is moved up by 0.77 eV, which makes the least direct gap 3.26 eV, as in HSE06. That is also its band gap.", "The transition across r²SCAN+rVV10's least direct gap, at the zone-boundary point k = (0, 0.5, −0.5), is weak: its Kane energy 2|p|²/m is 0.15 eV, as a mean over polarisations. The first transition at that point whose mean Kane energy is 1 eV or more lies 2.01 eV higher.", "Some polarisation reaches 1 per μm at 3.26 eV, and at 4.17 eV all of them do, a spread of 0.91 eV. The first polarisation lies at 20° from b and the last nearly perpendicular to the bc plane, 75° apart.", "Up to 10 eV, the mean ε₂, smoothed by 0.1 eV, has peaks of 4.4 at 5.5 eV, 2.9 at 6.7 eV and 3.3 at 8.1 eV."]}, "run_times": {"this_property": ["HSE06 single point with band energies (56 atoms, 18 k-points, bands at 7 k-points): 70 s on 32 vCPUs (Intel Xeon).", "r²SCAN+rVV10 single point with independent-particle optics (56 atoms, 36 k-points, 241 bands, k·p interpolation between the k-points): 30 s on 16 vCPUs (AMD EPYC).", "r²SCAN+rVV10 single point with independent-particle optics (56 atoms, 36 k-points, 1 k-point for the optics, 74 empty bands): 59 s on 16 vCPUs (Intel Xeon).", "Together these used 61 vCPU-minutes."]}}